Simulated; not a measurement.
{"formula": "V4Cr2Ga3N3", "space_group": "C2/c", "property": "Bader charges", "method": {"name": "r²SCAN, with Bader's analysis of the density", "program": "our DFT code", "known_error": "In our tests on over 100 crystals, our DFT code's and VASP's mean charges of an element differed by 0.01 e in the median, and by about 0.3 e at most, in perchlorates, where our DFT code's match a calculation with all the electrons."}, "notes": ["A Bader charge is not an oxidation state: in a salt it's usually smaller, and in an alloy it also counts how the atoms share the space.", "Our own script averages the atoms' charges, and gives any maximum of the density on a bond between two like atoms of a non-metal or metalloid to those atoms.", "Electrons between the atoms, as in an electride, count as an atom's unless the density has a maximum there.", "The remaining notes are on the crystal's structure and ground state.", "r²SCAN can give a metal moments that are too large, or that the real one lacks, and can choose the wrong order."], "structure": {"cell": {"a": 8.72, "b": 5.021, "c": 13.114, "beta": 102.83}, "sites": [["V", "8f", 0.1108, 0.0856, 0.0833], ["V", "8f", 0.2235, 0.0827, 0.4165], ["Cr", "8f", 0.0529, 0.4161, 0.9077], ["Ga", "4e", 0, 0.9235, 0.25], ["Ga", "8f", 0.1696, 0.4135, 0.2497], ["N", "4c", 0.25, 0.25, 0], ["N", "8f", 0.0827, 0.2522, 0.4999]], "relaxed_in": "r²SCAN", "starting_structure": "a calculated one from the Open Quantum Materials Database"}, "values": {"mean_charges_e": {"V": 1.25, "Cr": 0.93, "Ga": -0.59, "N": -1.69}, "mean_basin_volumes_Å3": {"V": 9.5, "Cr": 10.3, "Ga": 17.4, "N": 9.7}}, "ground_state": {"method": "r²SCAN", "program": "our DFT code", "energy_above_hull_meV_per_atom": 57, "magnetic_order": "ferrimagnetic"}, "run_times": {"this_property": ["Our DFT code, r²SCAN single point with Bader charges (24 atoms, 300 k-points, spin-polarised): 3.9 min on 16 vCPUs (Intel Xeon)."]}}